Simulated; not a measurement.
{"formula": "W2BeB", "space_group": "Amm2", "property": "optical response and colour of a metal", "method": {"name": "r²SCAN", "program": "dft", "known_error": "In our tests on 21 metals, its reflectance near 633 nm missed the measured one by 4 percentage points in the median, but by 19 to 28 in copper, TiN and AuAl₂, and in an earlier test by 38 in VN."}, "notes": ["The spectrum is that of independent particles, without local fields or spin–orbit coupling. The free electrons' damping isn't calculated, but taken as 0.1 eV. The transitions between bands are smeared by 0.1 eV, and their lifetimes, which would smooth peaks and dips, are left out.", "A reflectance is a flat surface's at normal incidence, and the colour is that of its mirror reflection in daylight. They and ε are means over polarisations. The film is free-standing and has that mean ε, and the sunlight is AM1.5G. The sphere is far smaller than the wavelength, and a value for a range is a mean over photon energy.", "The lowest plasmon is taken as the first energy at which ε₁ rises through zero with an ε₂ under 2, or under 5 if that zero is sharp."], "values": {"unscreened_plasma_energy_of_free_electrons_eV": 6.06, "least_unscreened_plasma_energy_over_polarisations_eV": 5.34, "polarisation_of_plasmon_and_onset": "along c", "lowest_plasmon_eV": null, "interband_onset_eV": null, "reflectance_percent": {"450 nm": 47, "550 nm": 46, "633 nm": 50, "650 nm": 53}, "permittivity_at_633_nm": {"ε1": -0.8, "ε2": 16}, "interband_ε2": {"0.5 eV": 44, "0.75 eV": 38, "1 eV": 30, "1.25 eV": 23, "1.5 eV": 23, "2 eV": 15, "3 eV": 15, "5 eV": 14}, "plasmonic_quality_−ε1/ε2_at_633_nm": 0.05, "colour_CIELAB": {"L*": 74, "a*": 2, "b*": -1, "C*": 2}, "sunlight_absorbed_by_an_opaque_piece_percent": 40, "daylight_through_a_10_nm_film_percent": 28, "width_of_hyperbolic_range_eV": 0.0, "absorption_of_a_small_sphere_in_water_um2_per_um3": {"400 to 700 nm": 14, "700 to 1350 nm": 5.2}, "mean_interband_ε2_from_800_to_2500_nm": 31}, "structure": {"cell": {"a": 3.17, "b": 3.179, "c": 8.57}, "sites": [["W", "2a", 0, 0, 0], ["W", "2b", 0.5, 0, 0.2958], ["Be", "2a", 0, 0, 0.7113], ["B", "2b", 0.5, 0, 0.5815]], "relaxed_in": "r²SCAN", "starting_structure": "a calculated one from the Open Quantum Materials Database"}, "ground_state": {"method": "r²SCAN", "program": "dft", "energy_above_hull_meV_per_atom": 0, "magnetic_order": "none"}, "notes_on_the_results": {"notes": ["The free electrons' plasma energy is 6.06 eV (6.1 along a, 5.3 along b and 6.7 along c). The plasmon is given for light polarised along c, where the crystal conducts best. That polarisation's ε₁ first rises through zero at 1.99 eV, but with an ε₂ of 9.0 that is too damped to count as a plasmon. That polarisation has no plasmon up to 24 eV.", "Up to 8 eV, the mean ε₂ of the transitions between bands has a local peak of 16 at 5.9 eV. For light polarised along c, the ε₂ of the transitions between bands is already over 1 at 0.3 eV, the lowest energy that is looked at, so no onset is given.", "At 633 nm, by axis, ε is −4.1 + 17i along a, 2.5 + 21i along b and −0.80 + 9.1i along c. Depending on the polarisation, it reflects 57% along a, 52% along b and 42% along c, a contrast of 14 points by the unrounded values.", "Between 0.5 and 5 eV, a small sphere of it in water absorbs with its most prominent peak at 1.96 eV, where its cross-section for each volume is 14 μm² per μm³ and ε is −0.76 + 9.1i for the polarisation that absorbs most. By 5 eV that cross-section has risen further, to 31. The sphere's plasmon needs ε₁ near −3.5 and a small ε₂.", "From 1.19 eV to 2.19 eV, ε₁ is negative for one polarisation and positive for another, and that is the widest of several such stretches. But to count as hyperbolic it has to be larger in size than ε₂ in both, and no such range is 0.05 eV wide. Within that stretch it comes nearest at 1.52 eV, where ε is −6.9 + 29i along a, 5.9 + 28i along b and −12 + 16i along c."]}, "run_times": {"this_property": ["r²SCAN single point with independent-particle optics (4 atoms, 1,350 k-points, 675-point k-mesh for the optics, 44 bands, k·p interpolation between the k-points): 42 s on 4 vCPUs (Intel Xeon)."]}}